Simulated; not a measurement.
{"formula": "Ni2AlP", "space_group": "P2_1/c", "property": "relaxed structure and formation energy", "method": {"name": "r²SCAN", "program": "dft", "known_error": "On compounds other than oxides and halides in our tests, it missed measured formation enthalpies by 0.06 eV per atom and volumes by 1.6% on average. Its competing phases and elements may have used any of our builds. Put on one zero, their energies agreed within 0.13 meV per atom in nine of ten, but about one magnetic run in fifty ended in another state."}, "notes": ["A learned potential took the relaxation's first steps, and DFT finished it. No distortion of lower symmetry was looked for, except any that an order of spins or orbitals brings, so the crystal may be unstable against one.", "The hull is built from a list of measured and predicted phases of these elements, in the same method. Most of those were relaxed by a learned potential and then loosely by DFT, which in a few left the potential's cell as it was.", "In our tests the cohesive energies of 22 transition metals missed by 0.4 eV per atom on average, and a compound carries its elements' errors in proportion.", "The states at the Fermi level are averaged over about 0.1 eV.", "A label such as Ni1 counts that element's sites, in the structure's order.", "The formation energy is relative to ferromagnetic fcc Ni, fcc Al and black P (measured enthalpies usually start from red P or else from white P, which lies higher).", "Our list of phases has no other structure of this formula, so none was compared."], "values": {"formation_energy_eV_per_atom": -0.564, "energy_above_hull_meV_per_atom": 48, "cohesive_energy_eV_per_atom": 4.63, "band_gap_eV": 0.0, "states_at_fermi_level_per_eV_per_atom": 0.28, "unenhanced_sommerfeld_coefficient_mJ_per_K2_per_mol_of_atoms": 0.67, "density_g_per_cm3": 5.97, "volume_Å3_per_atom": 12.2, "magnetic_order": "none", "dimensions_of_bonding": 3, "is_polar": false, "nearest_neighbours_Å": {"Ni–P": 2.22, "Ni–Al": 2.38}, "neighbours": {"Ni1": "4 P at 2.22 to 2.36 Å, 2 Al at 2.42 and 2.60 Å and 4 Ni (1 at 2.50, 2 at 2.65 and 1 at 2.70 Å)", "Ni2": "2 P at 2.22 and 2.24 Å, 4 Al at 2.38 to 2.59 Å and 3 Ni at 2.70 Å", "Al": "6 Ni at 2.38 to 2.60 Å, 1 P at 2.72 Å and 3 Al (1 at 2.89 and 2 at 2.93 Å) [1 more P at 3.02 Å]", "P": "6 Ni at 2.22 to 2.36 Å and 1 Al at 2.72 Å"}, "lowest_mixture_of_other_formulas": [{"formula": "Ni2P", "space_group": "Fm-3m", "share_of_atoms": 0.5, "formation_energy_eV_per_atom": -0.524, "structure_is_from": "Alexandria"}, {"formula": "NiAl", "space_group": "Pm-3m", "share_of_atoms": 0.333, "formation_energy_eV_per_atom": -0.676, "structure_is_from": "the Materials Project"}, {"formula": "AlP", "space_group": "F-43m", "share_of_atoms": 0.167, "formation_energy_eV_per_atom": -0.746, "structure_is_from": "the Materials Project"}], "energy_above_that_mixture_meV_per_atom": 48}, "structure": {"cell": {"a": 6.917, "b": 5.452, "c": 5.176, "beta": 90.87}, "sites": [["Ni", "4e", 0.0923, 0.1966, 0.4945], ["Ni", "4e", 0.3438, 0.6811, 0.0109], ["Al", "4e", 0.3802, 0.1237, 0.1852], ["P", "4e", 0.1368, 0.5657, 0.3178]], "relaxed_in": "r²SCAN", "before_relaxation": {"source": "a calculated one from the Alexandria database", "space_group": "P2_1/c", "cell": {"a": 6.92, "b": 5.554, "c": 5.212, "beta": 90.73}, "sites": [["Ni", "4e", 0.0926, 0.1956, 0.493], ["Ni", "4e", 0.3434, 0.6828, 0.0115], ["Al", "4e", 0.3796, 0.1205, 0.1861], ["P", "4e", 0.1354, 0.5641, 0.3193]]}}, "notes_on_the_results": {"notes": ["Through its 4 P, Ni1 shares edges with 5 Ni, and corners with 10 Ni (Ni–P–Ni 74 to 145°). Through its 2 P, Ni2 shares an edge with 1 Ni, and corners with 8 Ni (Ni–P–Ni 74 to 145°). That count leaves out Al.", "The Ni₂P in the mixture lies 33 meV per atom below a measured form, which is in space group P-62m (COD 1537576).", "The relaxed crystal is itself among the listed phases, one from Alexandria.", "No lower state came from starting with parallel spins.", "Its electrons could fill whole bands, but these overlap the next by at least 1.30 eV."]}, "run_times": {"relaxation_and_ground_state": ["The learned potential PET-OMat, first guess at the structure, which DFT may not use (16 atoms): 11 s on 4 vCPUs (AMD EPYC).", "r²SCAN single point (16 atoms, 48 k-points, spin-polarised): 5 s on 16 vCPUs (AMD EPYC).", "r²SCAN single point, 4 runs (16 atoms): from 9 s (160 k-points, light settings) to 44 s (160 k-points, spin-polarised, light settings) on 4 vCPUs, summing to 1.7 min.", "r²SCAN relaxation (16 atoms, 200 k-points, 6 steps): 4 s on one H100 GPU.", "r²SCAN single point with band energies (16 atoms, 240 k-points, bands at 344 k-points): 4 s on one H100 GPU.", "Together these used 8.9 vCPU-minutes and 7 s of an H100."]}}